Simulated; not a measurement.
{"formula": "C17H14Cl2O3", "space_group": "P-1", "property": "Bader charges", "method": {"name": "r²SCAN+rVV10, with Bader's analysis of the density", "program": "our DFT code", "known_error": "In our tests on over 100 crystals, our DFT code's and VASP's mean charges of an element differed by 0.01 e in the median, and by about 0.3 e at most, in perchlorates, where our DFT code's match a calculation with all the electrons."}, "notes": ["Sites are numbered by element in the order of the structure's list, and are given only where an element's atoms differ by 0.05 e or more.", "A Bader charge is not an oxidation state: in a salt it's usually smaller, and in an alloy it also counts how the atoms share the space.", "Our own script averages the atoms' charges, and gives any maximum of the density on a bond between two like atoms of a non-metal or metalloid to those atoms.", "The remaining notes are on the crystal's structure and ground state.", "In a crystal of molecules, the gap in r²SCAN+rVV10 was typically 35 to 45% narrower than by G₀W₀ in our tests."], "structure": {"cell": {"a": 3.757, "b": 12.13, "c": 16.697, "alpha": 70.47, "beta": 84.27, "gamma": 86.93}, "sites": [["C", "2i", 0.0149, 0.3255, 0.3124], ["C", "2i", 0.0191, 0.1703, 0.0661], ["C", "2i", 0.0345, 0.3189, 0.3964], ["C", "2i", 0.0536, 0.9605, 0.14], ["C", "2i", 0.1133, 0.4288, 0.2488], ["C", "2i", 0.1378, 0.7438, 0.201], ["C", "2i", 0.1322, 0.0587, 0.0684], ["C", "2i", 0.1453, 0.0231, 0.7884], ["C", "2i", 0.1556, 0.4109, 0.4175], ["C", "2i", 0.1774, 0.8142, 0.8633], ["C", "2i", 0.1867, 0.8479, 0.1383], ["C", "2i", 0.2205, 0.5262, 0.2664], ["C", "2i", 0.2178, 0.6102, 0.9316], ["C", "2i", 0.2439, 0.5139, 0.352], ["C", "2i", 0.2579, 0.9126, 0.7895], ["C", "2i", 0.2896, 0.6356, 0.1918], ["C", "2i", 0.4625, 0.0167, 0.3511], ["H", "2i", 0.0227, 0.2625, 0.7402], ["H", "2i", 0.0725, 0.3986, 0.0564], ["H", "2i", 0.0818, 0.7466, 0.7031], ["H", "2i", 0.084, 0.2439, 0.009], ["H", "2i", 0.0983, 0.4372, 0.1827], ["H", "2i", 0.1786, 0.4032, 0.4831], ["H", "2i", 0.2118, 0.0981, 0.7325], ["H", "2i", 0.2814, 0.0471, 0.0129], ["H", "2i", 0.2991, 0.0279, 0.6194], ["H", "2i", 0.3241, 0.6173, 0.9884], ["H", "2i", 0.3363, 0.5355, 0.9156], ["H", "2i", 0.3466, 0.8466, 0.0807], ["H", "2i", 0.3059, 0.054, 0.3945], ["H", "2i", 0.3036, 0.9537, 0.3367], ["O", "2i", 0.3042, 0.7104, 0.8587], ["O", "2i", 0.4463, 0.8876, 0.7238], ["O", "2i", 0.451, 0.6283, 0.1256], ["Cl", "2i", 0.1014, 0.8075, 0.5217], ["Cl", "2i", 0.3968, 0.6262, 0.3824]], "relaxed_in": "r²SCAN+rVV10", "starting_structure": "a measured one from the Crystallography Open Database"}, "values": {"mean_charges_e": {"C": 0.18, "H": 0.07, "O": -1.17, "Cl": -0.26}, "charges_of_unlike_sites_e": {"C1": 0.04, "C2": -0.01, "C3": 0.03, "C4": 0.02, "C5": 0.01, "C6": -0.04, "C7": -0.03, "C8": -0.01, "C9": 0.06, "C10": 0.57, "C11": -0.04, "C12": 0.0, "C13": 0.41, "C14": 0.05, "C15": 0.55, "C16": 1.0, "C17": 0.46, "H1": 0.05, "H2": 0.03, "H3": 0.13, "H4": 0.09, "H5": 0.09, "H6": 0.1, "H7": 0.05, "H8": 0.04, "H9": 0.03, "H10": 0.07, "H11": 0.09, "H12": 0.07, "H13": 0.06, "H14": 0.03, "O1": -1.15, "O2": -1.15, "O3": -1.2}, "mean_basin_volumes_Å3": {"C": 9.6, "H": 6.0, "O": 15.4, "Cl": 30.0}}, "ground_state": {"method": "r²SCAN+rVV10", "program": "our DFT code", "energy_above_hull_meV_per_atom": 257, "magnetic_order": "none"}, "run_times": {"this_property": ["Our DFT code, r²SCAN+rVV10 single point with Bader charges (72 atoms, 60 k-points): 49 s on 16 vCPUs (Intel Xeon)."]}}